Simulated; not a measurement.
{"formula": "Pb3Zr2TiO9", "space_group": "Cm", "property": "phonon spectrum", "method": {"name": "harmonic phonons by finite displacements in r²SCAN", "program": "Our DFT code for the forces and phonopy 4.13 for the interpolation, with our own scripts for the force constants and sums", "known_error": "In our tests of r²SCAN, 11 of 136 crystals with a measured structure had an imaginary mode, and in 7 crystals whose lowest mode was at 20i to 73i cm⁻¹, VASP's lay within 9 cm⁻¹ of it."}, "notes": ["The force constants are from frozen waves at 6 distinct wavevectors, on a superlattice that is at least 8 Å across.", "The LO–TO splitting is from Born charges and ε∞ found by perturbation theory in our DFT code with r²SCAN.", "The optical frequencies at Γ are without the shift of the longitudinal modes.", "The zone's boundary is listed only where a wave doubles the cell.", "The dispersion's lines are in the reciprocal axes of the conventional cell, and run from Γ up to the wave that doubles the primitive cell. A point with * is interpolated, which is least sure for the lowest branches, and can make a real mode imaginary. At ζ = 0 the longitudinal modes have their shift for that direction. On a superlattice under 10 Å across, a low mode with * can be off by half or more, as one was in our test of HfVGe.", "A negative frequency is an imaginary one.", "Wavevectors q are in the reciprocal axes of the conventional cell. After ≡ comes the shortest equivalent one.", "The vibrations are calculated without spin–orbit coupling, which can shift them with such heavy atoms.", "The remaining notes are on the crystal's structure and ground state.", "In a wide-gap oxide of Ti, V, Nb, Ta, Mo or W, the gap in r²SCAN is typically 0 to 15% below the measured edge of absorption, by our tests.", "With spin–orbit coupling a gap in r²SCAN is usually too narrow, so it needn't be nearer the real one than the gap without."], "caution": "Some of these results are doubtful; see the notes after them.", "structure": {"cell": {"a": 5.765, "b": 17.286, "c": 4.225, "beta": 90.87}, "sites": [["Pb", "2a", 0, 0, 0], ["Pb", "4b", -0.0113, 0.3424, -0.0102], ["Zr", "4b", 0.0229, 0.166, 0.4331], ["Ti", "2a", 0.5265, 0, 0.453], ["O", "2a", 0.5393, 0, 0.8726], ["O", "4b", 0.0571, 0.1599, 0.9064], ["O", "4b", 0.2774, 0.4212, 0.3702], ["O", "4b", 0.3041, 0.2434, 0.3782], ["O", "4b", 0.299, 0.0799, 0.3712]], "relaxed_in": "r²SCAN", "starting_structure": "a calculated one from the Materials Project"}, "values": {"has_imaginary_modes": true, "most_imaginary_frequency_cm-1": -23, "most_imaginary_at": "q = (1, 0, 1/2) ≡ (0, 1, 1/2)", "highest_frequency_cm-1": 816, "optical_frequencies_at_gamma_cm-1": [29, 39, 55, 58, 66, 73, 82, 83, 128, 130, 144, 146, 174, 194, 200, 215, 218, 222, 230, 230, 255, 262, 268, 280, 284, 294, 300, 301, 337, 342, 369, 417, 440, 491, 494, 502, 528, 529, 570, 643, 730, 770], "highest_longitudinal_frequency_at_gamma_cm-1": 777, "frequencies_at_zone_boundary_cm-1": {"q = (1, 0, 1/2) ≡ (0, 1, 1/2)": [-23, 33, 41, 46, 50, 53, 58, 72, 76, 92, 131, 139, 151, 156, 160, 178, 193, 204, 208, 220, 232, 241, 250, 265, 274, 282, 291, 312, 314, 328, 335, 349, 355, 390, 404, 406, 495, 507, 519, 560, 570, 611, 738, 794, 816], "q = (1, 0, 0) ≡ (0, 1, 0)": [24, 31, 37, 48, 52, 52, 69, 74, 79, 81, 103, 105, 128, 135, 162, 182, 183, 203, 219, 221, 227, 249, 256, 259, 260, 268, 269, 286, 291, 302, 342, 346, 372, 395, 425, 443, 492, 495, 524, 528, 570, 640, 682, 719, 781], "q = (1/2, 1/2, 1/2)": [27, 33, 35, 45, 49, 53, 69, 74, 79, 86, 112, 126, 151, 164, 170, 182, 201, 208, 215, 233, 249, 260, 267, 269, 272, 282, 295, 307, 315, 325, 352, 357, 373, 400, 413, 418, 482, 494, 498, 567, 570, 625, 766, 771, 808], "q = (1/2, 1/2, 0)": [30, 38, 41, 60, 64, 70, 80, 84, 94, 124, 129, 131, 142, 150, 166, 184, 191, 214, 216, 224, 234, 242, 251, 255, 261, 276, 287, 289, 298, 304, 327, 330, 349, 433, 446, 464, 481, 499, 513, 523, 534, 633, 714, 716, 733], "q = (0, 0, 1/2)": [36, 39, 41, 47, 55, 56, 83, 85, 90, 98, 108, 129, 129, 150, 161, 173, 177, 193, 215, 226, 230, 246, 257, 262, 271, 276, 295, 311, 314, 321, 342, 351, 364, 387, 393, 432, 490, 498, 510, 560, 568, 603, 746, 795, 816]}, "dispersion_cm-1": {"(ζ, 0, 0)": {"ζ = 0": [0, 0, 0, 37, 39, 58, 58, 73, 74, 83, 116, 129, 130, 145, 146, 174, 194, 211, 215, 218, 223, 230, 255, 258, 268, 280, 284, 294, 300, 300, 337, 341, 352, 413, 417, 443, 491, 502, 521, 528, 553, 643, 677, 730, 770], "ζ = 1/2*": [32, 32, 42, 60, 66, 70, 81, 89, 89, 127, 131, 133, 133, 145, 166, 194, 197, 207, 211, 228, 229, 245, 246, 257, 264, 273, 289, 289, 299, 302, 327, 330, 349, 433, 447, 462, 483, 501, 509, 524, 534, 633, 715, 715, 734], "ζ = 1": [24, 31, 37, 48, 52, 52, 69, 74, 79, 81, 103, 105, 128, 135, 162, 182, 183, 203, 219, 221, 227, 249, 256, 259, 260, 268, 269, 286, 291, 302, 342, 346, 372, 395, 425, 443, 492, 495, 524, 528, 570, 640, 682, 719, 781]}, "(0, ζ, 0)": {"ζ = 0": [0, 0, 0, 29, 39, 55, 64, 66, 75, 82, 120, 128, 130, 144, 147, 174, 198, 200, 218, 222, 230, 230, 255, 262, 268, 280, 284, 287, 298, 301, 334, 342, 369, 387, 424, 440, 494, 495, 524, 529, 570, 643, 670, 730, 777], "ζ = 1/2*": [22, 27, 33, 37, 47, 53, 63, 68, 78, 85, 102, 121, 126, 144, 150, 173, 199, 205, 216, 221, 227, 240, 255, 259, 267, 273, 280, 286, 292, 302, 340, 342, 371, 391, 425, 441, 493, 495, 524, 529, 570, 641, 676, 725, 779], "ζ = 1": [24, 31, 37, 48, 52, 52, 69, 74, 79, 81, 103, 105, 128, 135, 162, 182, 183, 203, 219, 221, 227, 249, 256, 259, 260, 268, 269, 286, 291, 302, 342, 346, 372, 395, 425, 443, 492, 495, 524, 528, 570, 640, 682, 719, 781]}, "(0, 0, ζ)": {"ζ = 0": [0, 0, 0, 32, 39, 58, 60, 69, 73, 83, 94, 128, 130, 146, 148, 189, 194, 208, 215, 218, 222, 230, 230, 255, 268, 280, 284, 290, 294, 300, 309, 337, 364, 417, 422, 440, 491, 502, 518, 528, 561, 578, 720, 748, 770], "ζ = 1/4*": [30, 33, 44, 46, 52, 57, 73, 77, 79, 106, 111, 117, 122, 161, 166, 181, 194, 196, 210, 218, 220, 226, 241, 257, 263, 272, 293, 301, 304, 309, 331, 350, 366, 400, 415, 429, 494, 502, 514, 549, 563, 593, 727, 778, 786], "ζ = 1/2": [36, 39, 41, 47, 55, 56, 83, 85, 90, 98, 108, 129, 129, 150, 161, 173, 177, 193, 215, 226, 230, 246, 257, 262, 271, 276, 295, 311, 314, 321, 342, 351, 364, 387, 393, 432, 490, 498, 510, 560, 568, 603, 746, 795, 816]}}, "density_of_states": {"bin_width_cm-1": 50, "percent_of_modes": [9, 12, 8, 10, 11, 12, 9, 4, 5, 4, 5, 3, 2, 0, 3, 3, 1], "percent_imaginary": 0.1}, "mean_frequency_cm-1": null, "zero_point_energy_meV_per_atom": null, "vibrational_entropy_J_per_K_mol_atoms": null, "isochoric_heat_capacity_J_per_K_mol_atoms": null}, "ground_state": {"method": "r²SCAN", "program": "our DFT code", "energy_above_hull_meV_per_atom": 27, "magnetic_order": "none"}, "notes_on_the_results": {"notes": ["There are imaginary modes at 1 of the 6 wavevectors that were calculated. The lowest calculated mode is 23i cm⁻¹ at q = (1, 0, 1/2) ≡ (0, 1, 1/2). It has 92% of its kinetic energy on O. O moves furthest. So the crystal would probably distort at 0 K, unless zero-point motion prevents it. Heat can make such a structure stable, which harmonic phonons can't show.", "The sums over the modes don't count as values, since they need every mode to be real. With every imaginary mode, which is 0.1% of all, taken as a real one of the same size, the sums over the zone give a mean frequency of 286 cm⁻¹, a zero-point energy of 53.1 meV per atom, and at 298 K an entropy of 27.1 and a heat capacity of 20.6 J/(K·mol of atoms). The lowest gap in the spectrum runs from 377 to 387 cm⁻¹."]}, "run_times": {"this_property": ["Our DFT code, r²SCAN single point, 51 runs (15 atoms, 96 k-points): 27 to 39 s each on 4 vCPUs (AMD EPYC), summing to 29 min.", "Our DFT code, r²SCAN single point, 167 runs (30 atoms, 48 k-points): 15 to 61 s each on 16 vCPUs (AMD EPYC), summing to 75 min.", "Our DFT code, r²SCAN DFPT permittivity and Born charges with their ground state (15 atoms, 48 k-points, further k-points of its own for the field's response): 14 s on 16 vCPUs (AMD EPYC).", "phonopy, phonon spectrum and thermal properties from given force constants (15 atoms): 6 s on 4 vCPUs (AMD EPYC).", "phonopy, phonon density of states from given force constants (15 atoms): 3 s on 4 vCPUs (AMD EPYC).", "phonopy, phonon dispersion from given force constants (15 atoms): 2 s on 4 vCPUs (AMD EPYC).", "Together these used 22 vCPU-hours."]}}